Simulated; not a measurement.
{"formula": "Ca4Pd3Au", "space_group": "P4/mmm", "property": "Bader charges", "method": {"name": "r²SCAN, with Bader's analysis of the density", "program": "our DFT code", "known_error": "In our tests on over 100 crystals, our DFT code's and VASP's mean charges of an element differed by 0.01 e in the median, and by about 0.3 e at most, in perchlorates, where our DFT code's match a calculation with all the electrons."}, "notes": ["Sites are numbered by element in the order of the structure's list, and are given only where an element's atoms differ by 0.05 e or more.", "A Bader charge is not an oxidation state: in a salt it's usually smaller, and in an alloy it also counts how the atoms share the space.", "Our own script averages the atoms' charges, and gives any maximum of the density on a bond between two like atoms of a non-metal or metalloid to those atoms.", "Electrons between the atoms, as in an electride, count as an atom's unless the density has a maximum there.", "The values leave out spin–orbit coupling."], "values": {"mean_charges_e": {"Ca": 1.35, "Pd": -1.35, "Au": -1.35}, "charges_of_unlike_sites_e": {"Pd1": -1.4, "Pd2": -1.29, "Pd3": -1.36}, "mean_basin_volumes_Å3": {"Ca": 13.6, "Pd": 30.0, "Au": 32.1}}, "structure": {"cell": {"a": 5, "c": 7.056}, "sites": [["Ca", "4i", 0, 0.5, 0.2446], ["Pd", "1a", 0, 0, 0], ["Pd", "1b", 0, 0, 0.5], ["Pd", "1c", 0.5, 0.5, 0], ["Au", "1d", 0.5, 0.5, 0.5]], "relaxed_in": "r²SCAN", "starting_structure": "a calculated one from the Alexandria database"}, "ground_state": {"method": "r²SCAN", "program": "our DFT code", "energy_above_hull_meV_per_atom": 20, "magnetic_order": "none"}, "notes_on_the_results": {"notes": ["The remaining notes are on the crystal's structure and ground state.", "The crystal lies 20 meV per atom above another structure of this formula, one built by analogy with a form of Ca₄Pd₃Cu, in space group Pmm2."]}, "run_times": {"this_property": ["Our DFT code, r²SCAN single point with Bader charges (8 atoms, 490 k-points): 20 s on 4 vCPUs (AMD EPYC)."]}}